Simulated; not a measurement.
{"formula": "LaYSc3", "space_group": "C2/m", "property": "orbital make-up of the electronic states", "method": {"name": "r²SCAN, with Löwdin's projections of the states", "program": "our DFT code", "known_error": "In our tests on 61 crystals, our DFT code and VASP agreed within 0.05 eV on a centre and 1 point on a share nine times in ten, but another choice of orbitals often changes a share by 10 to 60% of itself, and typically moves a centre by 0.1 eV, or by 0.3 for an early metal's d and 0.7 for a metal's p."}, "notes": ["Our DFT code projects the states on free atoms' orbitals, made orthogonal by Löwdin's method, and our own script averages over energy, so counts and shares are approximate.", "A shell's centre is the mean energy of the middle 80% of its filled states, over all its element's atoms, and its marks are the means around their 10% and 90% points. Its count includes its share of the bonds, so a formally empty shell has one too.", "Energies are from the Fermi level, and states are counted down to −12 eV, or −17 for La 5d, Y 4d and Sc 3d. A shell may have gaps between its marks, so its centre is a mean and needn't be a level. Weight in a distant band can pull a mark far out, and the centre too.", "Densities of states are of both spins, and are converged to about 5%, except beside narrow peaks and in dips. Those at the Fermi level are averaged over about 0.1 eV, so beside a steep edge they take in its tail.", "The rest of the states lies in shells that aren't named, such as most elements' outer s, or in no orbital, as between the atoms. Most metals' empty p shells aren't projected on, so their neighbours' counts and shares take in part of that weight.", "The d shells of La, Y and Sc are wide enough to take in part of the neighbours' states, so their weight in the filled states and at the Fermi level can be too high.", "The f shell of La is empty in the free atom, so its count is mixed in from other states, and its weight in the filled states and at the Fermi level depends much on the projection."], "caution": "The crystal's structure or ground state is in some doubt; see the notes after the results.", "values": {"filled_shells": {"La 5d": {"electrons_per_atom": 2.9, "centre_eV": -1.09, "lower_mark_eV": -2.2, "upper_mark_eV": -0.2}, "La 4f": {"electrons_per_atom": 0.1, "centre_eV": -0.5, "lower_mark_eV": -1.3, "upper_mark_eV": -0.1}, "Y 4d": {"electrons_per_atom": 2.2, "centre_eV": -0.97, "lower_mark_eV": -2.1, "upper_mark_eV": -0.2}, "Sc 3d": {"electrons_per_atom": 1.7, "centre_eV": -0.86, "lower_mark_eV": -1.9, "upper_mark_eV": -0.1}}, "states_at_the_fermi_level_per_eV_per_atom": 1.45, "mean_states_per_eV_per_atom_in_ranges_from_the_fermi_level": {"−1.5 to 0 eV": 1.26, "−0.3 to 0 eV": 1.32, "0 to 0.3 eV": 1.61, "0 to 1.5 eV": 1.77}, "shares_at_the_fermi_level_percent": {"Sc 3d": 55, "La 5d": 15, "Y 4d": 14, "La 4f": 3, "the rest": 14}, "states_at_the_fermi_level_per_eV_per_atom_of_its_element": {"La 5d": 1.1, "La 4f": 0.19, "Y 4d": 0.99, "Sc 3d": 1.33}}, "structure": {"cell": {"a": 16.145, "b": 5.424, "c": 6.666, "beta": 82.11}, "sites": [["La", "4i", 0.1172, 0, 0.0631], ["Y", "4i", 0.2998, 0, 0.6361], ["Sc", "4i", 0.0909, 0, 0.5693], ["Sc", "4i", 0.315, 0, 0.1508], ["Sc", "4i", 0.4998, 0, 0.2599]], "relaxed_in": "r²SCAN", "starting_structure": "a calculated one from the Alexandria database"}, "ground_state": {"method": "r²SCAN", "program": "our DFT code", "energy_above_hull_meV_per_atom": 103, "magnetic_order": "ferromagnetic", "kind_of_order_is_decided_in_this_method": false}, "notes_on_the_results": {"notes": ["Within 1.5 eV of the Fermi level the density of states, per eV and atom and averaged over about 0.1 eV, is highest (2.10) at +0.40 eV. Within 1.5 eV of the Fermi level it is lowest (0.90) at the lower end of that range.", "The remaining notes are on the crystal's structure and ground state.", "The crystal's relaxation moved far from the starting structure.", "The magnetic order is undecided, since the lowest states are too close to rank with confidence. DFT often gives a metal weak moments that the real one lacks, so this one's may not be real."]}, "run_times": {"this_property": ["Our DFT code, r²SCAN single point with density of states, 2 runs (10 atoms, 294 k-points, 1,690-point k-mesh for the density of states, spin-polarised): 3.0 to 4.9 min each on 16 vCPUs (AMD EPYC)."]}}